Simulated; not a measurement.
{"formula": "Rh2O3", "space_group": "R-3c", "property": "relaxed structure and ground state", "method": {"name": "SCAN", "program": "VASP 6.6.1", "in_general": "The crystal is relaxed with density functional theory in VASP, a plane-wave PAW code, using SCAN, a meta-GGA functional, with spin. DFT starts from a learned potential's guess (PET-MAD or PET-OMat) where that lies near the starting structure, and from the starting structure too where the guess goes far. A few collinear magnetic orders are tried wherever a moment survives, and the relaxation keeps the starting symmetry unless such an order lowers it. All this is at 0 K, for perfectly ordered crystals, without zero-point energy, spin–orbit coupling, a Hubbard U or long-range dispersion forces. VASP gives the energies, forces and stresses, and our own optimiser moves the atoms and the cell, with the stress corrected for the finite cutoff."}, "values": {"volume_Å3_per_atom": 10.54, "density_g_per_cm3": 8.0, "formation_energy_eV_per_atom": -0.98, "band_gap_eV": 1.24, "least_direct_gap_eV": 1.46, "magnetic_order": "none"}, "structure": {"cell": {"a": 5.132, "c": 13.863}, "sites": [["Rh", "12c", 0, 0, 0.1512], ["O", "18e", 0.2997, 0, 0.25]], "relaxed_in": "SCAN", "starting_structure": "a calculated one from the Materials Project", "before_relaxation": {"space_group": "R-3c", "cell": {"a": 5.143, "c": 13.887}, "sites": [["Rh", "12c", 0, 0, 0.1508], ["O", "18e", 0.2999, 0, 0.25]]}}, "notes_on_the_results": {"notes": ["Relaxed Rh₂O₃: space group R-3c, 10 atoms in the primitive cell, 10.54 Å³ per atom, 8.00 g/cm³", "Neighbours: Rh has 6 O (3 at 2.03 and 3 at 2.06 Å) [RhO₆ octahedron, angles 81 to 100°]. O has 4 Rh (2 at 2.03 and 2 at 2.06 Å). The shortest Rh–Rh distance is 2.74 Å.", "Formation energy: −0.980 eV per atom, from fcc Rh (space group Fm-3m) and O₂ molecules.", "Magnetism: no moments survive from a start with parallel spins.", "Band gap (SCAN): 1.24 eV, indirect, from Γ to the zone-boundary point k = (0, 0.5, 1). The least direct gap is 1.46 eV, at a point near k = (0, 0.21, 0.24). Here k is in the reciprocal axes of the conventional cell."]}, "run_times": {"this_calculation": ["VASP, SCAN single point, 2 runs (10 atoms): 2.0 min (4×4×4 k-mesh, spin-polarised, light settings) and 2.8 min (6×6×6 k-mesh) on 4 vCPUs.", "The learned potential PET-OMat, finite-difference Hessian to precondition DFT's relaxation (10 atoms): 8 s on 4 vCPUs (Intel Xeon).", "VASP, SCAN relaxation (10 atoms, 4×4×4 k-mesh, 3 steps): 4.2 min on 4 vCPUs (AMD EPYC).", "VASP, SCAN single point with band energies (10 atoms, 108 k-points, bands at 85 k-points): 8.4 min on 4 vCPUs (AMD EPYC).", "Together these used 70 vCPU-minutes."]}}